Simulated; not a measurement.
{"formula": "AgPO3", "space_group": "Pnma", "property": "band gap", "method": {"name": "HSE06, without phonons or spin–orbit coupling, but for the values that name the coupling", "program": "dft", "known_error": "In our tests on 80 compounds of Cu or Ag, HSE06 missed the measured gap by 0.35 eV on average, and was usually too narrow."}, "caution": "The crystal's structure or ground state is in some doubt; see the notes after the results.", "structure": {"cell": {"a": 4.459, "b": 11.452, "c": 5.431}, "sites": [["Ag", "4a", 0, 0, 0], ["P", "4c", 0.2673, 0.25, 0.0752], ["O", "4c", 0.421, 0.25, 0.3442], ["O", "8d", 0.3346, 0.1368, 0.9508]], "relaxed_in": "r²SCAN", "starting_structure": "a calculated one from the Alexandria database"}, "values": {"band_gap_eV": 3.63, "gap_type": "direct", "valence_top_at": "Γ", "conduction_bottom_at": "Γ", "least_direct_gap_eV": 3.63, "band_gap_with_spin_orbit_eV": 3.6}, "ground_state": {"method": "r²SCAN", "program": "dft", "energy_above_hull_meV_per_atom": 60, "band_gap_eV": 2.4, "magnetic_order": "none"}, "notes_on_the_results": {"notes": ["The gap with spin–orbit coupling is HSE06's, less the 0.03 eV that the coupling takes from the gap in r²SCAN on this structure.", "The remaining notes are on the crystal's structure and ground state.", "The crystal's relaxation moved far from the starting structure.", "The crystal lies 60 meV per atom above another structure of this formula, a measured one (COD 2229539) in space group P2_1/c."]}, "run_times": {"this_property": ["HSE06 single point with band energies (20 atoms, 36 k-points, bands at 3 k-points): 16 s on 16 vCPUs (AMD EPYC).", "r²SCAN+SOC single point with band energies (20 atoms, 40 k-points, with a search for the band edges over many further k-points): 16 s on 16 vCPUs (AMD EPYC).", "Together these used 8.5 vCPU-minutes.", "Of these, the runs added for a study of the band edges with spin–orbit coupling (methods run: r²SCAN+SOC) used 4.3 vCPU-minutes.", "A calculation may also rest on runs that weren't added for it."]}}